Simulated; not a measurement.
{"formula": "CsEuMgTe3", "space_group": "Cmcm", "property": "band gap", "method": {"name": "HSE06, without phonons or spin–orbit coupling", "program": "dft", "known_error": "In our tests HSE06 left no gap in two magnets that are measured to have one of about 1 eV or more."}, "notes": ["The calculation keeps the crystal's symmetry, so it could miss a gap that needs orbitals or charges to order, or atoms to pair.", "The remaining notes are on the crystal's structure and ground state.", "r²SCAN puts Eu's filled 4f levels too high, which narrows the gap of a compound of divalent Eu or closes it, and its volume can be 5% too small."], "caution": "The crystal's structure or ground state is in some doubt; see the notes after the results.", "structure": {"cell": {"a": 4.626, "b": 16.459, "c": 12.15}, "sites": [["Cs", "4c", 0, 0.2574, 0.25], ["Eu", "4a", 0, 0, 0], ["Mg", "4c", 0, 0.5387, 0.25], ["Te", "4c", 0, 0.9407, 0.25], ["Te", "8f", 0, 0.3736, 0.5549]], "relaxed_in": "r²SCAN+rVV10", "starting_structure": "a calculated one, made by putting other elements into a structure from the Materials Project or the Crystallography Open Database and relaxing it with the learned potential PET-OMat"}, "values": {"band_gap_eV": 0.0}, "ground_state": {"method": "r²SCAN+rVV10", "program": "dft", "energy_above_hull_meV_per_atom": 59, "band_gap_eV": 0.0, "band_gap_with_spin_orbit_eV": 0.0, "magnetic_order": "antiferromagnetic", "kind_of_order_is_decided_in_this_method": false}, "notes_on_the_results": {"notes": ["The remaining notes are on the crystal's structure and ground state.", "The magnetic order is undecided, since the lowest states are too close to rank with confidence.", "r²SCAN+rVV10 can choose the wrong magnetic order in a metal."]}, "run_times": {"this_property": ["HSE06 single point with band energies, 2 runs (24 atoms, 6 k-points, bands at 9 k-points, spin-polarised): 77 s to 2.3 min each on 32 vCPUs.", "PBEsol+U single point, 2 runs (24 atoms, 4 k-points, spin-polarised): 31 to 48 s each on 4 vCPUs (Intel Xeon).", "PBEsol+U search for the lowest filling of the orbitals (24 atoms, 4 k-points, spin-polarised, light settings): 7.5 min on 4 vCPUs (Intel Xeon).", "Together these used 2.5 vCPU-hours."]}}